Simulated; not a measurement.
{"material": "amorphous Si₅₃B₄₇ oxynitride with 25% N", "nominal_atomic_percent": {"B": 18.3, "N": 15.27, "O": 45.8, "Si": 20.63}, "how_its_cells_were_made": "The learned potential PET-MAD-S 1.6 cooled 6 melts of about 101 atoms (starting temperature 3900 to 4500 K) at 110 to 120 K/ps, with its pressure corrected to DFT's, to 45% of their starting temperature, and then to 300 K in a few ps. VASP, in r²SCAN+rVV10 without spin, then relaxed each glass's atoms and volume at 0 K. Springs kept the hot anions from pairing. So fast a quench leaves more disorder than a real glass has, and the composition may really crystallise or unmix.", "caution": "Some of these results are doubtful; see the notes after them.", "cell": "Number 1 of 6. One cell's values scatter about the glass's.", "atoms_in_the_cell": {"B": 19, "N": 15, "O": 46, "Si": 20}, "structure": {"method": "A learned potential's quench, last relaxed in r²SCAN+rVV10 by our DFT code.", "cubic_cell_side_angstrom": 10.684, "positions_angstrom": {"B": [[9.36, 0.84, 9.39], [0.17, 7.75, 6.27], [9.84, 1.54, 4.27], [7.72, 1.76, 3.51], [0.46, 3.35, 10.48], [0.85, 7.07, 1.92], [3.76, 2.29, 4.22], [0.39, 9.99, 10.12], [6.15, 10.48, 2.94], [6.31, 4.47, 0.14], [0.26, 2.48, 2.14], [7.18, 8.19, 10.56], [5.09, 5.42, 4.59], [0.23, 5.28, 8.87], [1.56, 6.3, 4.52], [1.55, 2.31, 8.52], [10.21, 3.51, 7.46], [1.57, 6.09, 7.12], [2.85, 9.88, 10.02]], "N": [[1.5, 7.0, 0.61], [10.53, 1.34, 3.03], [4.58, 6.38, 3.65], [1.66, 7.05, 3.2], [1.06, 6.46, 8.46], [2.96, 8.54, 9.45], [3.27, 2.71, 5.53], [0.12, 4.58, 10.03], [10.09, 0.79, 5.49], [2.31, 0.14, 5.59], [6.93, 0.96, 2.94], [8.64, 2.48, 4.26], [2.19, 5.0, 4.42], [1.23, 6.79, 5.88], [5.77, 8.61, 10.46]], "O": [[4.81, 0.95, 6.72], [6.55, 3.14, 0.31], [1.65, 10.48, 10.29], [7.47, 0.76, 6.68], [0.41, 9.06, 6.63], [8.5, 1.86, 9.63], [6.18, 2.24, 8.51], [7.65, 7.23, 9.7], [2.33, 4.92, 7.09], [10.57, 2.62, 0.88], [7.5, 5.97, 7.4], [10.54, 9.59, 1.66], [2.99, 4.97, 1.62], [2.19, 0.02, 2.67], [4.57, 5.04, 5.77], [0.5, 9.58, 4.14], [5.97, 5.23, 1.24], [7.3, 7.41, 5.21], [9.57, 7.33, 6.33], [3.95, 10.6, 10.37], [6.97, 7.14, 2.64], [3.74, 3.15, 3.17], [4.18, 0.98, 4.02], [6.23, 4.85, 3.97], [6.4, 4.98, 9.57], [8.72, 8.81, 3.33], [0.54, 2.64, 7.61], [6.57, 3.05, 6.03], [10.14, 7.11, 1.95], [1.46, 2.55, 9.83], [3.97, 6.28, 10.21], [5.35, 7.14, 8.31], [9.05, 2.87, 6.81], [9.66, 0.49, 8.09], [10.15, 4.81, 7.7], [3.56, 8.93, 4.06], [10.02, 0.18, 10.33], [1.13, 3.36, 2.72], [3.79, 7.63, 1.66], [8.55, 5.01, 5.33], [2.59, 1.59, 7.98], [5.26, 10.19, 1.94], [6.29, 9.48, 3.91], [8.11, 8.72, 0.77], [6.48, 0.54, 10.52], [0.19, 8.72, 9.68]], "Si": [[3.07, 10.47, 4.04], [4.5, 7.72, 9.58], [8.26, 6.44, 6.08], [5.96, 5.89, 2.69], [9.04, 1.11, 6.77], [0.58, 10.49, 2.79], [6.19, 1.75, 6.98], [2.48, 4.18, 2.93], [9.32, 8.51, 1.85], [6.91, 1.96, 9.94], [8.04, 3.51, 5.5], [3.06, 4.39, 5.76], [3.06, 6.39, 0.85], [3.38, 7.55, 3.23], [0.69, 10.26, 5.59], [7.29, 8.24, 3.82], [6.7, 6.33, 8.73], [5.36, 10.18, 0.34], [3.21, 1.31, 6.52], [1.41, 7.62, 9.67]]}}, "density": {"method": "The volume that VASP's r²SCAN+rVV10 gave after the learned potential's quench.", "known_error": "It was 4% from the measured density (root mean square) in 45 oxide glasses and dense films.", "g_per_cm3": 2.33}, "thermal_conductivity": {"method": "Calculated by the harmonic theory of Allen and Feldman, in r²SCAN+rVV10 without spin, by our plane-wave PAW DFT code. That relaxed the cell's atoms again at its volume, to 0.003 eV/Å, and found its force constants by perturbation theory, at 500 eV and Γ. They were interpolated to 4×4×4 wavevectors, with the long-ranged forces of the Born charges. A mode's diffusivity sums its couplings to the others by the heat flux, and we gave that sum's delta function a Gaussian's standard deviation of 1.9 meV, which is four spacings of the lower half of the modes. The modes have Bose–Einstein statistics, and the structure is frozen at every temperature. Anharmonicity, the long free paths of sound waves, any electrons' heat and a film's interfaces are left out.", "known_error": "It usually reads low, and it failed its check on films. For about 55 bulk oxide glasses at room temperature, it gave a median 0.8 of the measured value, and 0.65 to 1.1 for eight in ten. About a quarter of those were measured as diffusivities, which we multiplied by our own heat capacities. For 19 oxide and nitride films the median was 0.8 too, but that range was 0.5 to 1.6, and it predicted the changes between one laboratory's films no better than assuming none. In–Zn and In–Ga–Zn oxides read 0.45 to 0.75, and no oxide of Hf or Zr could be checked. Other temperatures are nearly unchecked, and the cold values can be much lower still, as Si₃N₄'s was at 100 K.", "at_300_k_w_per_m_k": 0.822, "along_x_y_and_z_at_300_k_w_per_m_k": [0.778, 0.821, 0.866], "by_temperature_w_per_m_k": {"100 K": 0.36, "150 K": 0.523, "200 K": 0.647, "250 K": 0.744, "300 K": 0.822, "400 K": 0.934, "500 K": 1.01, "600 K": 1.06}}, "dielectric_response": {"method": "Perturbation theory in r²SCAN+rVV10 by our DFT code, on a shifted 2×2×2 mesh, with the ions' part from the harmonic modes at Γ. One soft mode can dominate that part in a cell.", "known_error": "These weren't themselves checked against measurements. In 356 oxide cells both constants were a median 2% above those of a method in VASP, whose static constant erred by about 25% against measured oxides. That one was 1.6 to 1.8 times too high for five of nine films with much La or Zr, and only 0.4 to 0.6 of the four highest measured constants, those of Nb₂O₅, SrTa₂O₆, LaLuO₃ and a bismuth borate.", "electronic_dielectric_constant": 2.58, "static_dielectric_constant": 4.5, "mean_born_charges_e": {"B": 2.14, "N": -1.95, "O": -1.66, "Si": 3.24}}, "notes_on_the_results": {"caution": ["In this cell, as last relaxed in r²SCAN+rVV10 by our DFT code, boron has only two neighbours within 2 Å at 1 of 19 sites. The learned potential's fast quench often leaves such atoms, which a real glass needn't have. In r²SCAN+rVV10, cells with them typically have a harmonic mode at 1,800 to 2,100 cm⁻¹, which cells without them lack."]}, "run_times": ["r²SCAN+rVV10 relaxation, perturbation theory with a field and Allen–Feldman sums in our DFT code (100 atoms): 343 s on 16 vCPUs (AMD EPYC)."]}